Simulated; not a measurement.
{"material": "amorphous InGaZnO₄", "defect": "Co in place of Ga", "method": "These results are calculated by density functional theory, in the hybrid HSE06 unless a key names another functional. The film is modelled by 6 periodic cells, with no surface, which were chosen from 8 for a low energy and a wide gap. First the learned potential PET-MAD-S 1.6 quenched them from the melt at about 60 K/ps, with springs to keep hot anions from pairing. r²SCAN then aged each by keeping whichever of over 100 local disturbances lowered it, and r²SCAN+rVV10 relaxed it to zero stress. Plain r²SCAN then relaxed its atoms once more. Each site is a random Ga atom of a cell. The film only relaxes about the defect, and isn't melted or annealed with it, so an impurity that was there during growth may be bonded otherwise. Our plane-wave PAW DFT code relaxed each charge at fixed volume and spin, first in r²SCAN (500 eV) from distorted starts and from the neighbouring charges' structures, and then in HSE06 (450 eV) from the best of those, at the k-point (¼, ¼, ¼), with Γ too for the band edges. Spin–orbit coupling and zero-point motion are left out. Charged cells have Kumagai and Oba's correction, and vertical levels that of Gake et al., both in our own code, with the film's dielectric constants from perturbation theory in r²SCAN, at Γ in one to three of its cells.", "known_error": "In our tests, mostly on vacancies, H and main-group guests in oxides and nitrides, a site's thermodynamic level in HSE06 moved by 0.05 eV in VASP at the same structures (root mean square), by 0.2 in a cell four times as large, and by 0.2 with 60% more starts, which moved a mean of six sites by 0.1. Most hardly moved, and a few by 1 eV or more. Those starts moved HSE06's vertical levels by 0.4 eV, and formation energies in both HSE06 and r²SCAN by 0.2, apart from two sites in Si₃N₄. Where we compared them, HSE06's gaps of such cells lay from about 1.5 eV under measured ones (SiO₂ and AlN) to about 1 over (Nb₂O₅), so whether a level near an edge is in a real film's gap isn't settled.", "check_against_measurements": "In HSE06, eleven vertical levels in amorphous oxides were 0.9 eV from measured absorption, photoemission and detrapping energies (root mean square), which misses our bar of 0.6, though an absorption also has the attraction that these leave out. The error in a change was 1.2 eV, against 2.1 for predicting none. HSE06's thermodynamic levels in two silicate glasses failed against redox potentials in melts: under 80% of pairs were in order, and changes were worse than predicting none. A melt compensates each charge and these cells don't, and the errors follow the defect's charge, by about 1 eV for each unit.", "definitions": "A level is the Fermi level at which two relaxed charges are equal in energy, whatever barrier lies between them. A vertical level keeps the atoms of its first charge, and has no attraction between electron and hole. Each method's edges are its own highest filled and lowest empty levels of the same cell with nothing added. They can be tail states, and they and the film's own traps can lie on the miscoordinated atoms that a fast quench leaves. U is the level at which a charge gains an electron less that at which it loses one. It is given only at sites where every carrier is on or beside the defect, and the spin on the Co changes in both steps with no bond between anions made or broken, so its mean needn't be the difference of the mean levels. A carrier counts as spread if under about half of it lies in a sphere of 15 atoms' volume. So small a cell can't hold a shallow, hydrogen-like state. A state with no unpaired electron is spin-restricted. Each method has its own state of each charge, which is the lowest that it found, except that one with a spread carrier has to be 0.7 eV lower to count, and one with a carrier trapped elsewhere 0.5 eV. Charges that weren't tried can be lower, as the film itself can trap further carriers. A bond is any contact within 0.45 Å of the covalent radii's sum that no third atom bridges at over 80°. Formation energies have the Fermi level at the method's own valence edge, and exchange atoms with fcc Co and α-Ga. They leave out what the glass itself gained, where undoing the defect shows a gain. If the Co held all the change, its formal valence would be the charge plus 3. An atom's spin or share is that in its Voronoi cell.", "charges_tried": ["+1", "0", "−1", "−2"], "site": "5 of 6", "place_angstrom": [9.62, 3.79, 11.62], "bonds_of_the_Ga_that_was_there_in_r2scan": "O at 1.83, O at 1.85, O at 1.85, O at 1.88 Å", "the_host_cells_atoms_by_number_of_bonds_in_r2scan": {"Ga": {"4": 8, "5": 6, "6": 1}, "In": {"5": 9, "6": 6}, "O": {"3": 26, "4": 33, "5": 1}, "Zn": {"4": 9, "5": 6}}, "structure_before_relaxing_made_from_the_r2scan_host": {"lattice_angstrom": [[10.6, -0.059, 0.395], [-0.066, 11.175, 0.141], [0.393, 0.138, 10.858]], "positions_angstrom": {"Ga1": [1.38, 1.58, 4.5], "Ga2": [7.53, 7.0, 7.79], "Ga3": [6.83, 8.03, 1.94], "Ga4": [9.24, 5.79, 5.77], "Ga5": [1.79, 3.6, 10.09], "Ga6": [7.7, 9.01, 9.91], "Ga7": [8.9, 9.95, 2.84], "Ga8": [10.63, 9.94, 10.48], "Ga9": [6.16, 10.02, 4.34], "Ga10": [10.18, 0.3, 7.82], "Ga11": [4.55, 5.73, 8.02], "Ga12": [0.6, 0.94, 1.08], "Ga13": [3.79, 7.86, 2.95], "Ga14": [2.96, 10.73, 3.1], "In15": [4.74, 8.88, 8.29], "In16": [4.04, 1.18, 6.01], "In17": [5.61, 6.95, 5.17], "In18": [6.97, 5.19, 2.85], "In19": [2.23, 6.42, 6.03], "In20": [8.05, 1.34, 9.71], "In21": [6.56, 4.03, 5.97], "In22": [4.73, 2.64, 8.94], "In23": [10.04, 5.07, 8.82], "In24": [2.7, 0.05, 8.93], "In25": [8.59, 1.82, 3.44], "In26": [10.65, 8.45, 7.77], "In27": [0.81, 7.82, 3.64], "In28": [9.82, 7.12, 0.9], "In29": [0.23, 4.5, 3.02], "O30": [0.6, 2.84, 11.37], "O31": [8.21, 6.08, 9.19], "O32": [2.21, 4.14, 2.46], "O33": [0.51, 6.43, 2.05], "O34": [2.48, 11.25, 4.87], "O35": [0.88, 3.6, 8.49], "O36": [1.32, 8.24, 10.39], "O37": [10.33, 5.34, 10.89], "O38": [8.12, 6.76, 2.06], "O39": [5.58, 7.15, 3.04], "O40": [2.74, 2.77, 5.14], "O41": [0.54, 1.57, 6.31], "O42": [2.83, 6.67, 3.99], "O43": [5.39, 4.55, 9.18], "O44": [3.86, 10.44, 7.25], "O45": [8.47, 1.33, 7.61], "O46": [1.84, 1.09, 2.49], "O47": [6.68, 8.7, 5.5], "O48": [3.15, 2.37, 10.46], "O49": [8.86, 3.96, 2.55], "O50": [7.97, 11.05, 4.67], "O51": [1.2, -0.35, -0.07], "O52": [6.78, 8.56, 8.34], "O53": [3.13, 1.77, 7.86], "O54": [9.65, 8.81, 4.06], "O55": [5.58, 0.54, 4.77], "O56": [8.51, 3.34, 10.25], "O57": [6.19, 5.92, 7.02], "O58": [2.16, 9.14, 2.52], "O59": [5.65, 2.38, 6.96], "O60": [4.06, 10.01, 10.06], "O61": [4.07, 7.58, 6.56], "O62": [4.29, 9.35, 4.07], "O63": [10.51, 2.56, 4.36], "O64": [3.48, 7.29, 1.2], "O65": [7.12, 10.67, 10.28], "O66": [7.86, 2.65, 5.19], "O67": [10.95, 5.73, 5.14], "O68": [5.98, 4.92, 0.96], "O69": [9.68, 0.44, 2.34], "O70": [9.35, 9.18, 1.2], "O71": [4.34, 11.2, 1.99], "O72": [1.4, 8.38, 5.66], "O73": [4.21, 7.08, 9.25], "O74": [0.95, 6.62, 7.83], "O75": [9.0, 7.33, 6.73], "O76": [7.11, 1.85, 1.99], "O77": [5.32, 4.84, 4.45], "O78": [6.61, 8.07, 11.09], "O79": [1.01, 10.21, 8.31], "O80": [9.51, 10.02, 7.08], "O81": [9.87, 11.61, 9.85], "O82": [7.02, 9.69, 2.68], "O83": [9.47, 8.56, 9.65], "O84": [2.6, 5.19, 10.42], "O85": [4.55, 2.83, 2.53], "O86": [6.02, 1.85, 10.33], "O87": [9.13, 4.42, 7.02], "O88": [7.72, 5.6, 4.8], "O89": [3.25, 4.88, 7.04], "Zn90": [2.38, 8.95, 0.52], "Zn91": [7.26, 0.97, 6.08], "Zn92": [7.14, 4.77, 10.0], "Zn93": [3.66, 4.05, 3.83], "Zn94": [3.07, 9.4, 5.75], "Zn95": [8.57, 9.28, 5.63], "Zn96": [1.99, 3.18, 6.99], "Zn97": [5.28, 6.62, 10.97], "Zn98": [5.12, -0.26, 0.12], "Zn99": [5.55, 1.21, 2.92], "Zn100": [2.28, 5.76, 1.36], "Zn101": [5.82, 2.95, 1.01], "Zn102": [2.97, 2.49, 1.53], "Zn103": [9.54, 2.65, 6.36], "Zn104": [2.14, 6.77, 9.43], "Co105": [9.62, 3.79, 11.62]}}, "gap_in_hse06_ev": 2.5, "gap_in_r2scan_ev": 1.34, "levels": [{"charges": "+1/0", "above_valence_edge_in_hse06_ev": 0.46, "below_conduction_edge_in_hse06_ev": 2.05, "above_valence_edge_in_r2scan_ev": 0.11, "notes_on_hse06": ["Here the spin changes on the atoms beside the Co, and hardly on the Co itself."]}, {"charges": "0/−1", "above_valence_edge_in_hse06_ev": 1.77, "below_conduction_edge_in_hse06_ev": 0.74, "above_valence_edge_in_r2scan_ev": 1.26}, {"charges": "−1/−2", "above_valence_edge_in_hse06_ev": null, "below_conduction_edge_in_hse06_ev": null, "notes_on_hse06": ["Here there is no value, as a carrier is spread over the cell at charge −2."]}], "vertical_levels": [{"from_charge": "+1", "to_charge": "0", "above_valence_edge_in_hse06_ev": 2.0, "below_conduction_edge_in_hse06_ev": 0.5}, {"from_charge": "0", "to_charge": "−1", "above_valence_edge_in_hse06_ev": 2.78, "below_conduction_edge_in_hse06_ev": -0.28, "notes_on_hse06": ["Here it lies within the conduction band."]}, {"from_charge": "−1", "to_charge": "0", "above_valence_edge_in_hse06_ev": 0.75, "below_conduction_edge_in_hse06_ev": 1.76}], "states_in_hse06": [{"charge": "+1", "unpaired_electrons": 3, "carriers": "on or beside the defect", "lowest_of_the_charges_tried_at_fermi_levels": "below 0.46 eV", "formation_energy_in_r2scan_ev": 2.47, "correction_included_in_hse06_ev": 0.15, "bonds_of_the_added_Co": "O at 1.79, O at 1.81, O at 1.91, O at 1.97 Å", "atoms_with_most_spin": [{"atom": "Co105", "spin": 3.13}, {"atom": "O84", "spin": -0.53, "from_the_added_atom_angstrom": 3.6, "bonds": "Ga at 1.86, Zn at 1.97, Zn at 2.00 Å"}, {"atom": "O37", "spin": -0.31, "from_the_added_atom_angstrom": 2.0, "bonds": "Co at 1.97, In at 2.18, In at 2.18 Å"}, {"atom": "O56", "spin": 0.25, "from_the_added_atom_angstrom": 1.8, "bonds": "Co at 1.79, Zn at 2.01, In at 2.16 Å"}], "other_minima": [{"uncorrected_energy_over_this_in_hse06_ev": -0.02, "unpaired_electrons": 5, "carriers": "some trapped elsewhere in the film"}, {"uncorrected_energy_over_this_in_hse06_ev": 0.18, "unpaired_electrons": 1, "carriers": "some trapped elsewhere in the film"}, {"uncorrected_energy_over_this_in_hse06_ev": 0.26, "unpaired_electrons": 3}], "unpaired_electrons_tried_in_either_method": [1, 3, 5], "starts": {"HSE06": 4, "r²SCAN": 21}, "largest_force_ev_per_angstrom": 0.021, "relaxed_positions_of_atoms_that_moved_over_0.15_angstrom": {"O48": [3.21, 2.59, 10.47], "O61": [4.13, 7.44, 6.61], "O84": [2.05, 5.3, 10.52], "Co105": [9.52, 3.69, 11.68]}}, {"charge": "0", "unpaired_electrons": 4, "carriers": "on or beside the defect", "lowest_of_the_charges_tried_at_fermi_levels": "above 0.46 eV and below 1.77 eV", "formation_energy_in_r2scan_ev": 2.57, "bonds_of_the_added_Co": "O at 1.81, O at 1.84, O at 1.90, O at 1.91 Å", "atoms_with_most_spin": [{"atom": "Co105", "spin": 3.15}, {"atom": "O56", "spin": 0.23, "from_the_added_atom_angstrom": 1.8, "bonds": "Co at 1.81, Zn at 2.00, In at 2.13 Å"}, {"atom": "O49", "spin": 0.2, "from_the_added_atom_angstrom": 1.8, "bonds": "Co at 1.84, In at 2.17, In at 2.27, In at 2.37 Å"}, {"atom": "O37", "spin": 0.18, "from_the_added_atom_angstrom": 1.9, "bonds": "Co at 1.90, In at 2.11, In at 2.11 Å"}], "other_minima": [{"uncorrected_energy_over_this_in_hse06_ev": 0.47, "unpaired_electrons": 2}], "unpaired_electrons_tried_in_either_method": [0, 2, 4], "starts": {"HSE06": 3, "r²SCAN": 19}, "largest_force_ev_per_angstrom": 0.02}, {"charge": "−1", "unpaired_electrons": 3, "carriers": "on or beside the defect", "lowest_of_the_charges_tried_at_fermi_levels": "above 1.77 eV", "formation_energy_in_r2scan_ev": 3.83, "correction_included_in_hse06_ev": 0.12, "bonds_of_the_added_Co": "O at 1.93, O at 1.96, O at 1.97, O at 1.99 Å", "atoms_with_most_spin": [{"atom": "Co105", "spin": 2.7}], "unpaired_electrons_tried_in_either_method": [1, 3], "starts": {"HSE06": 1, "r²SCAN": 11}, "largest_force_ev_per_angstrom": 0.014, "relaxed_positions_of_atoms_that_moved_over_0.15_angstrom": {"O56": [8.52, 3.38, 10.04]}}, {"charge": "−2", "unpaired_electrons": 4, "carriers": "some spread over the cell", "bonds_of_the_added_Co": "O at 1.93, O at 1.96, O at 1.97, O at 1.99 Å", "atoms_with_most_spin": [{"atom": "Co105", "spin": 2.71}], "other_minima": [{"uncorrected_energy_over_this_in_hse06_ev": 0.0, "unpaired_electrons": 2}], "unpaired_electrons_tried_in_either_method": [0, 2, 4], "starts": {"HSE06": 4, "r²SCAN": 13}, "largest_force_ev_per_angstrom": 0.011, "relaxed_positions_of_atoms_that_moved_over_0.15_angstrom": {"O56": [8.52, 3.38, 10.04]}}]}